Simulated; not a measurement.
{"formula": "LiSbF6", "space_group": "R-3", "property": "lattice thermal conductivity", "of": {"temperature_K": 600}, "method": {"name": "the phonons' Boltzmann equation with three-phonon, four-phonon and isotope scattering, and wave-like tunnelling between branches, on forces from r²SCAN", "program": "The DFT code, phono3py 4.13 and FourPhonon 1.3, with our own scripts for the force constants", "known_error": "In our tests near 300 K, some in PBEsol, crystals that were too anharmonic for this method or had imaginary modes came out at 0.3 to 4 times the measured value."}, "notes": ["The crystal is taken as perfectly ordered, and any mixing of its elements on one kind of site, as in a solid solution, would usually lower the conductivity, and greatly if their masses differ widely.", "Wavevectors q are in the reciprocal axes of the conventional cell.", "The values leave out spin–orbit coupling.", "The remaining notes are on the crystal's structure and ground state.", "The gap of a halide in r²SCAN is typically 25 to 35% too narrow, by our tests."], "caution": "Some of these results are doubtful; see the notes after them.", "structure": {"cell": {"a": 5.09, "c": 13.609}, "sites": [["Li", "3a", 0, 0, 0], ["Sb", "3b", 0, 0, 0.5], ["F", "18f", 0.0113, 0.3856, 0.2471]], "relaxed_in": "r²SCAN", "starting_structure": "a calculated one from the Materials Project"}, "values": {"conductivity_W_per_m_K": null}, "ground_state": {"method": "r²SCAN", "program": "dft", "energy_above_hull_meV_per_atom": 0, "magnetic_order": "none"}, "notes_on_the_results": {"notes": ["The conductivity isn't settled, since at 600 K the calculated widths of its phonons are on average 16.7% of their frequencies, counting none as over 100%, and we trust this perturbation theory only up to 8%. Without four-phonon scattering, whose calculated rates are unsure once they are so high, the mean width would be 9.6%. The fitted force constants give no imaginary phonon.", "The solution itself came to 1.09 W/(m K), as a mean over directions. That and the figures below may be far off, and count as no values. In our tests, crystals that were too anharmonic mostly came out at 0.4 to 0.9 times their measured conductivities, but CuI at 4 times. The force constants were fitted to the forces in 170 randomly displaced supercells, with Born charges found by perturbation theory with r²SCAN.", "By direction, the solution came to 1.06 W/(m K) in the plane of a and b, and 1.16 along c.", "The heat capacity is 3.06 MJ/(m³ K). In displacements as large as classical thermal motion's, the cubic forces are 24% of the harmonic ones. The strongest bonds set that figure, which says little of a loosely held atom. Over all the modes, most of which carry little heat, the phonons' widths are on average 16.7% of their frequencies, and would be 9.6% without four-phonon scattering. Four-phonon collisions make 24% of the scattering of those that carry the heat.", "Half of the heat is carried by phonons below 47 cm⁻¹, and nine tenths below 204, in a spectrum that reaches 699 and whose widest gap runs from 396 to 555. Half is carried by free paths of over 4.4 nm, in modes that hold 1.2% of the heat capacity. Half is carried by phonons that are faster than 2.0 km/s, and half by those that live longer than 2.0 ps. These medians follow whichever modes still carry the heat, so more scattering can raise them.", "By frequency, in steps of 50 cm⁻¹ from zero, the shares of the heat are 53, 33, 2, 1, 1 and 5%, with 4% above 300. By branch, counted from the lowest at each wavevector, the first 6 carry 33, 31, 23, 0, 0 and 1%, and the other 18 together 12%.", "These are the 8 modes with the largest shares of the heat on this mesh of 1,089 wavevectors, each with its number of equivalent wavevectors, its frequency, speed and lifetime, and their joint share: branch 2 at q = (1/11, 0, 0), ×6, 16 cm⁻¹, 2.8 km/s, 12 ps, 5.4%; branch 3 at q = (0, 0, 1/3), ×2, 32 cm⁻¹, 3.8 km/s, 9.2 ps, 3.4%; branch 3 at q = (1/11, 0, 0), ×6, 22 cm⁻¹, 3.5 km/s, 4.6 ps, 3.2%; branch 1 at q = (1/11, 0, 0), ×6, 16 cm⁻¹, 2.5 km/s, 7.5 ps, 2.6%; branch 3 at q = (1/11, 0, 1/3), ×6, 39 cm⁻¹, 3.5 km/s, 3.1 ps, 2.1%; branch 2 at q = (0, 1/11, 1/3), ×6, 23 cm⁻¹, 2.4 km/s, 6.6 ps, 2.1%; branch 1 at q = (1/11, 0, 1/3), ×6, 20 cm⁻¹, 1.9 km/s, 9.6 ps, 2.0%; branch 1 at q = (0, 1/11, 1/3), ×6, 21 cm⁻¹, 2.0 km/s, 6.0 ps, 1.4%. The modes nearest Γ also stand for the longer waves that the mesh misses, so their shares, and those of the lowest frequencies, depend on the mesh. The four-phonon rates are sampled at random, so the lifetime and share of a mode that is scattered mostly that way can be far off.", "It would be 23% higher without four-phonon scattering, the same with one isotope of each element, and the same by relaxation times, which treat every collision as resisting the flow. Tunnelling between modes gives 41% of it, or 0.45 W/(m K), which is left out of the shares of the heat above. Our own correction for the longest sound waves, which phono3py's mesh samples poorly, gives 7% of the conductivity. In grains of 100 nm, whose walls scatter every phonon, it is 1.04 W/(m K), or 95% as much. That includes 0.45 W/(m K) of tunnelling, which was calculated again with the walls' scattering added to the modes' widths. Of the heat in those grains, tunnelling aside, half is carried below 50 cm⁻¹ and nine tenths below 249, and the lowest three branches carry 85%. With tunnelling, the conductivity within such a grain is 1.01 W/(m K) along a, 1.01 along b and 1.09 along c. Tunnelling isn't calculated again for the mean values without four-phonon scattering and with one isotope of each element, but is held at 0.45 W/(m K).", "By the fitted force constants, the lowest optical mode at Γ is 103 cm⁻¹, with 100% of its kinetic energy on F; and the lowest mode of the waves that double the cell, at q = (0, 1/2, 1), is 62 cm⁻¹, with 55% of its kinetic energy on Sb and 42% on F. A mode can be low because its atoms are heavy, so these shares needn't show which atom is held most loosely.", "At 600 K its phonons are strongly damped. Heat then also shifts their frequencies, which is left out, and can change the value by a third or more.", "A separate calculation of its harmonic spectrum, by frozen waves, found no imaginary mode at its own wavevectors.", "The remaining notes are on the crystal's structure and ground state.", "Learned potentials relaxed some other structures of this formula and put them higher, and DFT didn't calculate them, so one may still be lower."]}, "run_times": {"this_property": ["Drawing of randomly displaced supercells: 2 s on 4 vCPUs (AMD EPYC).", "r²SCAN single point, 174 runs: from 6 s (24 atoms, 9 k-points) to 21 s (40 atoms, 12 k-points) on 4 vCPUs (AMD EPYC), summing to 37 min.", "r²SCAN DFPT permittivity and Born charges with their ground state (8 atoms, 98 k-points, further k-points of its own for the field's response): 9 s on 16 vCPUs (AMD EPYC).", "phono3py and FourPhonon, phonon Boltzmann transport with three-phonon scattering and randomly sampled four-phonon processes, after a fit of force constants to given forces (8 atoms, 1,089 three-phonon q-points): 3.6 min on 16 vCPUs (AMD EPYC).", "Together these used 3.5 vCPU-hours."]}}